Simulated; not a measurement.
{"formula": "MgNiCu2", "space_group": "I4/mmm", "property": "electric field gradients and quadrupole couplings", "method": {"name": "r²SCAN", "program": "our DFT code", "known_error": "In our tests on 74 crystals, 83 quadrupole couplings of various elements lay typically 10% from the measured ones, and within 25% four times in five, though small ones can be far off."}, "notes": ["The gradients are for atoms at rest. Vzz is the tensor's principal value of largest size. A coupling is the size of eQVzz/h, for the isotope's tabulated quadrupole moment Q (Stone, IAEA, INDC(NDS)-0833, 2021).", "The gradient at Ni is less sure than the known error says. In our repeats of gradients over 0.3 × 10²¹ V/m² that passed our other checks, our DFT code's and VASP's sizes differed by over a quarter at 17 of 48 sites of Ni and 12 of 44 of Ir, against 4% of all others."], "caution": "Some of these results are doubtful; see the notes after them.", "structure": {"cell": {"a": 3.682, "c": 7.361}, "sites": [["Mg", "2a", 0, 0, 0], ["Ni", "2b", 0, 0, 0.5], ["Cu", "4d", 0, 0.5, 0.25]], "relaxed_in": "r²SCAN", "starting_structure": "a calculated one from the Alexandria database"}, "values": {"sites": {"Mg": {"Vzz_1e21_V_per_m2": 0.43, "asymmetry": 0.0, "isotope": "25Mg", "quadrupole_coupling_size_MHz": 2.09, "highest_NQR_line_MHz": 0.626}, "Ni": {"Vzz_1e21_V_per_m2": -2.46, "asymmetry": 0.0, "isotope": "61Ni", "quadrupole_coupling_size_MHz": 9.62, "highest_NQR_line_MHz": 4.81}, "Cu": {"Vzz_1e21_V_per_m2": 0.76, "asymmetry": 0.0, "Vzz_axis": "along c", "isotope": "63Cu", "quadrupole_coupling_size_MHz": 4.05, "highest_NQR_line_MHz": 2.02}}}, "ground_state": {"method": "r²SCAN", "program": "our DFT code", "energy_above_hull_meV_per_atom": 99, "magnetic_order": "none"}, "notes_on_the_results": {"notes": ["By Löwdin's projections, Cu's d orbitals hold 9.82 electrons, and dxy + dx²−y² − (dxz + dyz)/2 − dz² is 0.00, with z along the axis of Vzz. These counts move charge from anions to cations, so they compare only between sites with like neighbours, and to about 0.03 electron. A positive imbalance makes Vzz more positive, but uneven p orbitals, which aren't counted, often outweigh it.", "At Mg and Ni, a coarser mesh of k-points may change the gradient by up to a quarter, or by 0.04 × 10²¹ V/m² where it is small.", "The remaining notes are on the crystal's structure and ground state.", "Another structure of this formula, one built by analogy in space group P4/mmm, lies 46 meV per atom below the crystal."]}, "run_times": {"this_property": ["Our DFT code, r²SCAN single point with electric field gradients (4 atoms, 21,296 k-points): 29 s on 16 vCPUs (Intel Xeon).", "Our DFT code, r²SCAN single point with electric field gradients (4 atoms, 8,192 k-points): 34 s on 4 vCPUs (Intel Xeon).", "Our DFT code, r²SCAN single point (4 atoms, 4,500 k-points): 56 s on 4 vCPUs (Intel Xeon).", "Together these used 14 vCPU-minutes."]}}